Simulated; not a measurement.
{"formula": "C13H24OS2", "space_group": "P2_1", "property": "orbital make-up of the electronic states", "method": {"name": "r²SCAN+rVV10, with Löwdin's projections of the states", "program": "our DFT code", "known_error": "In our tests on 61 crystals, our DFT code and VASP agreed within 0.05 eV on a centre and 1 point on a share nine times in ten, but another choice of orbitals often changes a share by 10 to 60% of itself, and typically moves a centre by 0.1 eV, or by 0.3 for an early metal's d and 0.7 for a metal's p."}, "notes": ["Our DFT code projects the states on free atoms' orbitals, made orthogonal by Löwdin's method, and our own script averages over energy, so counts and shares are approximate.", "A shell's centre is the mean energy of the middle 80% of its filled states, over all its element's atoms, and its marks are the means around their 10% and 90% points. Its count includes its share of the bonds, so a formally empty shell has one too.", "What a shell has below the lowest energy that is counted, as in the 2s bands of N, O and F, is left out, so its count can be short.", "Energies are from the valence-band top, and states are counted down to −12 eV. A shell may have gaps between its marks, so its centre is a mean and needn't be a level. Weight in a distant band can pull a mark far out, and the centre too.", "The shares of the highest filled and the lowest empty state are means over any states that are degenerate with them. Those within 0.3 eV can differ, since a flatter band nearby can outweigh that state.", "The rest of the states lies in shells that aren't named, such as most elements' outer s, or in no orbital, as between the atoms.", "The remaining notes are on the crystal's structure and ground state.", "In a crystal of molecules, the gap in r²SCAN+rVV10 was typically 35 to 45% narrower than by G₀W₀ in our tests."], "structure": {"cell": {"a": 7.872, "b": 6.598, "c": 12.738, "beta": 97.78}, "sites": [["C", "2a", 0.0534, 0, 0.3018], ["C", "2a", 0.0745, 0.8481, 0.3933], ["C", "2a", 0.1163, 0.6124, 0.6977], ["C", "2a", 0.1914, 0.4876, 0.0288], ["C", "2a", 0.2148, 0.1357, 0.3086], ["C", "2a", 0.2181, 0.3007, 0.3934], ["C", "2a", 0.2216, 0.3214, 0.951], ["C", "2a", 0.2612, 0.2281, 0.2043], ["C", "2a", 0.3386, 0.1527, 0.9991], ["C", "2a", 0.3912, 0.4067, 0.4136], ["C", "2a", 0.3818, 0.095, 0.6701], ["C", "2a", 0.4362, 0.3308, 0.2274], ["C", "2a", 0.4421, 0.496, 0.312], ["H", "2a", 0.0312, 0.2394, 0.6158], ["H", "2a", 0.0454, 0.9124, 0.2282], ["H", "2a", 0.0732, 0.9249, 0.4693], ["H", "2a", 0.1192, 0.6903, 0.6222], ["H", "2a", 0.0983, 0.2583, 0.9162], ["H", "2a", 0.1412, 0.7238, 0.7612], ["H", "2a", 0.0996, 0.5978, 0.9903], ["H", "2a", 0.118, 0.4126, 0.3687], ["H", "2a", 0.1944, 0.7638, 0.3968], ["H", "2a", 0.1869, 0.2322, 0.4664], ["H", "2a", 0.2221, 0.5038, 0.7069], ["H", "2a", 0.2826, 0.3872, 0.8866], ["H", "2a", 0.3077, 0.571, 0.0587], ["H", "2a", 0.324, 0.0344, 0.3332], ["H", "2a", 0.2844, 0.9876, 0.635], ["H", "2a", 0.3475, 0.0326, 0.9409], ["H", "2a", 0.3487, 0.6124, 0.2818], ["H", "2a", 0.3449, 0.1507, 0.7446], ["H", "2a", 0.3887, 0.5252, 0.4737], ["H", "2a", 0.382, 0.2247, 0.6168], ["H", "2a", 0.4687, 0.2054, 0.026], ["H", "2a", 0.4745, 0.3973, 0.1559], ["H", "2a", 0.4901, 0.2978, 0.4462], ["H", "2a", 0.4699, 0.7121, 0.7465], ["O", "2a", 0.4194, 0.8835, 0.1495], ["S", "2a", 0.0925, 0.3946, 0.1401], ["S", "2a", 0.2684, 0.0144, 0.109]], "relaxed_in": "r²SCAN+rVV10", "starting_structure": "a measured one from the Crystallography Open Database"}, "values": {"filled_shells": {"C 2p": {"electrons_per_atom": 3.0, "centre_eV": -4.65, "lower_mark_eV": -8.2, "upper_mark_eV": -2.2}, "H 1s": {"electrons_per_atom": 0.7, "centre_eV": -4.8, "lower_mark_eV": -9.3, "upper_mark_eV": -2.4}, "O 2p": {"electrons_per_atom": 4.8, "centre_eV": -2.68, "lower_mark_eV": -6.1, "upper_mark_eV": -0.2}, "S 3p": {"electrons_per_atom": 3.4, "centre_eV": -3.16, "lower_mark_eV": -7.4, "upper_mark_eV": -0.1}}, "shares_within_0.3_eV_of_the_valence_band_top_percent": {"S 3p": 47, "O 2p": 29, "C 2p": 15, "H 1s": 3, "the rest": 6}, "shares_within_0.3_eV_of_the_conduction_band_bottom_percent": {"S 3p": 34, "C 2p": 16, "H 1s": 11, "O 2p": 6, "the rest": 33}, "shares_of_the_highest_filled_state_percent": {"S 3p": 52, "O 2p": 25, "C 2p": 16, "H 1s": 3, "the rest": 5}, "shares_of_the_lowest_empty_state_percent": {"S 3p": 34, "C 2p": 15, "H 1s": 12, "O 2p": 6, "the rest": 32}}, "ground_state": {"method": "r²SCAN+rVV10", "program": "our DFT code", "energy_above_hull_meV_per_atom": 85, "magnetic_order": "none"}, "notes_on_the_results": {"notes": ["The remaining notes are on the crystal's structure and ground state.", "Its volume ends 5% smaller than in the measured structure from which it began. The calculation leaves out thermal and zero-point expansion."]}, "run_times": {"this_property": ["Our DFT code, r²SCAN+rVV10 single point with density of states (80 atoms, 48 k-points, 315-point k-mesh for the density of states): 2.1 min on 16 vCPUs (AMD EPYC)."]}}